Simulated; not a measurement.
{"formula": "La2Pd3ZnSn4", "space_group": "P-4m2", "property": "relaxed structure and formation energy", "method": {"name": "r²SCAN", "program": "dft", "known_error": "On alloys and other crystals with few anions or none in our tests, it missed measured formation enthalpies by 0.05 eV per atom and volumes by 1.5% on average. Its competing phases and elements may have used any of our builds. Put on one zero, their energies agreed within 0.13 meV per atom in nine of ten, but about one magnetic run in fifty ended in another state."}, "notes": ["A learned potential took the relaxation's first steps, and DFT finished it. No distortion of lower symmetry was looked for, except any that an order of spins or orbitals brings, so the crystal may be unstable against one.", "The values with spin–orbit coupling rest on a further run, with no atom moved. All the others leave it out.", "The hull is built from a list of measured and predicted phases of these elements, in the same method. Most of those were relaxed by a learned potential and then loosely by DFT, which in a few left the potential's cell as it was.", "In our tests the cohesive energies of 22 transition metals missed by 0.4 eV per atom on average, and a compound carries its elements' errors in proportion.", "The states at the Fermi level are averaged over about 0.1 eV.", "A label such as Pd1 counts that element's sites, in the structure's order.", "Our list of phases has no other structure of this formula, so none was compared.", "r²SCAN puts grey tin, the reference for Sn, about 0.1 eV per atom too far below white tin, the metal (against the real difference in Mehl et al., arXiv:2010.07168). So a metal's formation energy can be about 0.1 eV too high for each Sn atom, as our fit to measured intermetallics also finds, with a wide scatter. That changes its energy above the hull only where elemental Sn is a competing phase."], "values": {"formation_energy_eV_per_atom": -0.795, "energy_above_hull_meV_per_atom": 7, "cohesive_energy_eV_per_atom": 4.26, "band_gap_eV": 0.0, "states_at_fermi_level_per_eV_per_atom": 0.38, "unenhanced_sommerfeld_coefficient_mJ_per_K2_per_mol_of_atoms": 0.91, "density_g_per_cm3": 8.29, "volume_Å3_per_atom": 22.78, "magnetic_order": "none", "formation_energy_with_spin_orbit_eV_per_atom": -0.792, "band_gap_with_spin_orbit_eV": 0.0, "states_at_fermi_level_with_spin_orbit_per_eV_per_atom": 0.38, "dimensions_of_bonding": 3, "is_polar": false, "nearest_neighbours_Å": {"Pd–Sn": 2.62, "Zn–Sn": 2.7, "La–Sn": 3.44}, "neighbours": {"La": "8 Sn (4 at 3.44 and 4 at 3.62 Å), 6 Pd (4 at 3.50 and 2 at 3.52 Å) and 2 Zn at 3.52 Å [1 more Sn at 4.14 Å]", "Pd1": "4 Sn at 2.70 Å, 4 Zn at 3.22 Å and 4 La at 3.52 Å", "Pd2": "5 Sn (1 at 2.62 and 4 at 2.69 Å) and 4 La at 3.50 Å", "Zn": "4 Sn at 2.70 Å, 4 Pd at 3.22 Å and 4 La at 3.52 Å", "Sn1 and Sn2": "4 Pd at 2.69 Å, 4 Sn at 3.22 Å and 4 La at 3.62 Å [distorted cuboctahedron]", "Sn3": "3 Pd (1 at 2.62 and 2 at 2.70 Å), 2 Zn at 2.70 Å and 4 La at 3.44 Å"}, "lowest_mixture_of_other_formulas": [{"formula": "La3Pd4Sn6", "space_group": "Pnma", "share_of_atoms": 0.867, "formation_energy_eV_per_atom": -0.867, "structure_is_from": "the Materials Project"}, {"formula": "PdZn3", "space_group": "I4/mmm", "share_of_atoms": 0.133, "formation_energy_eV_per_atom": -0.376, "structure_is_from": "the Materials Project"}], "energy_above_that_mixture_meV_per_atom": 7}, "structure": {"cell": {"a": 4.55, "c": 11.004}, "sites": [["La", "2g", 0, 0.5, 0.2438], ["Pd", "1a", 0, 0, 0], ["Pd", "2g", 0, 0.5, 0.6298], ["Zn", "1b", 0.5, 0.5, 0], ["Sn", "1c", 0.5, 0.5, 0.5], ["Sn", "1d", 0, 0, 0.5], ["Sn", "2g", 0, 0.5, 0.868]], "relaxed_in": "r²SCAN", "before_relaxation": {"source": "a calculated one from the Alexandria database", "space_group": "P-4m2", "cell": {"a": 4.599, "c": 10.958}, "sites": [["La", "2g", 0, 0.5, 0.2438], ["Pd", "1a", 0, 0, 0], ["Pd", "2g", 0, 0.5, 0.6289], ["Zn", "1b", 0.5, 0.5, 0], ["Sn", "1c", 0.5, 0.5, 0.5], ["Sn", "1d", 0, 0, 0.5], ["Sn", "2g", 0, 0.5, 0.8682]]}}, "notes_on_the_results": {"notes": ["The formation energy is relative to double hcp La, fcc Pd (ferromagnetic in r²SCAN, unlike the real metal; the moments lower that metal by about 10 meV per Pd atom), hcp Zn and grey Sn.", "No lower state came from starting with parallel or opposed spins."]}, "run_times": {"relaxation_and_ground_state": ["The learned potential PET-MAD, first guess at the structure, which DFT may not use (10 atoms): 17 s on 4 vCPUs (AMD EPYC).", "r²SCAN single point, 7 runs (10 atoms): from 13 s (144 k-points, light settings) to 35 s (144 k-points, spin-polarised, light settings) on 4 vCPUs (AMD EPYC), summing to 2.8 min.", "r²SCAN single point, 4 runs (20 atoms, 72 k-points, spin-polarised, light settings): 18 to 27 s each on 16 vCPUs (AMD EPYC), summing to 86 s.", "r²SCAN relaxation (10 atoms, 192 k-points, 5 steps): 12 s on 16 vCPUs (AMD EPYC).", "r²SCAN single point with band energies (10 atoms, 196 k-points, bands at 121 k-points): 16 s on 16 vCPUs (AMD EPYC).", "r²SCAN single point with density of states (10 atoms, 147 k-points, 1,176-point k-mesh for the density of states): 10 s on 16 vCPUs (AMD EPYC).", "r²SCAN+SOC single point with density of states (10 atoms, 147 k-points, 1,176-point k-mesh for the density of states): 42 s on 16 vCPUs (AMD EPYC).", "Together these used 57 vCPU-minutes."]}}